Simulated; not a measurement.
{"fragment": "AlCl2I", "formula": "AlCl2I", "face": "γ-TiAl(110)", "about": "Part of a network of reactions for the thermal atomic layer deposition of TiAl on itself. The slab was cut from the crystal at rev-vdW-DF2's lattice (a = 2.808, c = 4.064 Å), and is 8.4 Å thick, with its lowest 57% of atoms held and Al outermost. Its indices are those of the usual four-atom cell, whose a is √2 times that one. In rev-vdW-DF2 it had the lowest surface energy, by only 1 to 3%, of 8 endings of 5 low-index faces that aren't polar, each in its smallest cell, at chemical potentials midway between those of the film's equilibria with its two neighbouring solids. In rev-vdW-DF2's tests of this slab with Cl, CO and an adatom, a finer k-mesh than the energies' moved an energy of adsorption by up to 0.02 eV (1.3%), a wider cell (where the site was the same) by 0.02 eV (1.4%), and more held layers by 0.09 eV (6.0%), where the percentages are of those energies' mean size. The film is taken to be this form of the crystal, though it may grow in another, or be amorphous. The clean slab has no moment in rev-vdW-DF2, but r²SCAN+rVV10 has a magnetic state that is 5 meV an atom lower, which isn't used.", "method": "Plane-wave PAW DFT. rev-vdW-DF2 made the structures and vibrations, from starts that learned potentials proposed, and r²SCAN+rVV10, optB88-vdW and RPBE are single points on those structures. optB88-vdW is close kin to rev-vdW-DF2, so their agreement shows little, and RPBE has no dispersion, so it binds large fragments too weakly. A star marks what is adsorbed. Each fragment is alone in its cell on a clean face, where a film that grows is crowded and rough. Energies are electronic, with no zero-point energy unless they say so. The slab is Al48Ti36, with its lowest 48 atoms held, in a cell of 1.37 nm² by 25 Å, with a dipole correction. Its k-mesh is 2×2 shifted for structures and 3×3 for energies, which are extrapolated from a Gaussian smearing of 0.2 eV. Each energy had a search for lower electronic states. rev-vdW-DF2's also tested for a magnet, and the other methods have spin only where it found one. Free molecules and solids were relaxed in rev-vdW-DF2 too, in cells and meshes of their own, and each method has one cutoff for them and the slab. Atoms count as bonded within 1.22 times the sum of their covalent radii plus 0.1 Å, and hollows of different stacking aren't told apart. Wavenumbers are with the slab held still, so by the reduced mass the stretch of a bond to one of its atoms is too low, by up to about half where that atom is much the lighter.", "search": "The learned potential PET-MAD relaxed 112 starts, which were made by docking it at random sites. It then tried 64 changes to the lowest. Another learned potential relaxed 144 more starts. DFT relaxed 5 of the proposed structures.", "known_errors": ["Against 9 binding energies of H, O and small molecules on Ru, Rh and Ir, derived from measurements, the mean absolute error was 0.33 eV (29% of the mean size) in rev-vdW-DF2, 0.49 (43%) in r²SCAN+rVV10, 0.33 (29%) in optB88-vdW and 0.29 (25%) in RPBE. In rev-vdW-DF2, all of them were too strong. RPBE's error is mostly that of NH₃ and two alkanes, which it binds too weakly or not at all. In rev-vdW-DF2, 7 differences between them of over 0.2 eV (0.61 on average) were 25% off, and 100% had the right sign. So rev-vdW-DF2 missed our pass mark (0.2 eV and 25%, with differences under 50% off and 85% right in sign). Trends between faces are barely tested. No measured case had a halogen, a precursor or a large ligand, or was on Mo or a compound.", "In all 26 whole reactions that were checked against tabulated enthalpies (of metal halides, carbonyls and RuO₄), all four methods put the way from the gaseous precursor to the film too far uphill, by a mean 1.6 to 1.9 eV a molecule (47% to 57% of the mean size). Their spread doesn't show this error, and how it's shared among the steps is unknown.", "A random 75 early fragments were searched again, about three times as hard and from another seed. In rev-vdW-DF2 that found a state over 0.1 eV lower (3% of a mean formation energy) in 6 of them, by at most 0.8 eV. The larger ones among them had had about 50 to 65 starts on PET-MAD, where later ones have 112."], "first_starts_that_became_something_else_on_PET-MAD": {"AlCl2* + I*": 37, "AlClI* + Cl*": 6, "AlI* + 2 Cl*": 1}, "adsorption_energy_eV": {"reaction": "AlCl2I(g) → AlCl2I*", "rev-vdW-DF2": -2.12, "r²SCAN+rVV10": -2.23, "optB88-vdW": -2.09, "RPBE": -1.25, "range": "0.98 eV, 51% of their mean size (0.14 eV without RPBE)", "signs": "agree"}, "formation_energy_eV": {"reaction": "Al(solid) + 2 HCl(g) + HI(g) → AlCl2I* + 1.5 H2(g)", "rev-vdW-DF2": -5.01, "r²SCAN+rVV10": -5.25, "optB88-vdW": -5.26, "RPBE": -4.06, "range": "1.20 eV, 25% of their mean size (0.25 eV without RPBE)", "signs": "agree"}, "desorption": {"about": "Whole, by detailed balance with an ideal gas, assuming that every collision sticks with no barrier, on 15 sites a nm². It may react sooner. The adsorbate's atoms vibrate harmonically on a rigid slab, with imaginary modes and those under 50 cm⁻¹ raised to that, which understates the entropy of what is loosely bound.", "°C": [200, 300, 400], "rev-vdW-DF2_zero_point_change_on_adsorbing_eV": 0.01, "free_energy_of_adsorption_at_10_Pa_eV": {"rev-vdW-DF2": [-0.77, -0.5, -0.24], "r²SCAN+rVV10": [-0.89, -0.62, -0.35], "optB88-vdW": [-0.75, -0.48, -0.21], "RPBE": [0.1, 0.36, 0.63]}, "log10_rate_constant_per_s": {"rev-vdW-DF2": [-4.4, -0.7, 1.9], "r²SCAN+rVV10": [-5.7, -1.7, 1.0], "optB88-vdW": [-4.2, -0.5, 2.1], "RPBE": [4.8, 6.9, 8.4], "range": [10.5, 8.6, 7.4], "range_without_RPBE": [1.5, 1.2, 1.1]}}, "in_rev-vdW-DF2": {"bonded": "Al to 4 Al and 1 Ti; Cl to 1 Al (×2); I to 1 Al", "bonds_to_the_slab_Å": {"Al1–Ti(s)": [2.68], "Al1–Al(s)": [2.77, 2.84, 2.91, 3.04], "Cl2–Al(s)": [2.38], "Cl3–Al(s)": [2.5], "I4–Al(s)": [2.98]}, "own_bonds_Å": {"Al1–Cl2": 2.38, "Al1–Cl3": 2.31, "Al1–I4": 2.67}, "bader_charge_e": -1.31, "bader_charges_e": {"Al1": 1.11, "Cl2": -0.87, "Cl3": -0.86, "I4": -0.69}, "work_function_eV": {"clean": 4.29, "with_it": 4.71}, "d_band_centre_of_the_bonded_atoms_when_clean_eV": 1.13, "largest_move_of_a_slab_atom_Å": 0.17, "wavenumbers_cm-1": "21 42 62 80 106 111 132 161 183 286 302 336", "poses_and_their_eV_above_it_on_the_structures_mesh": [["Al to 4 Al and 1 Ti; Cl to 1 Al (×2); I to 1 Al", 0.0], ["Al to 4 Al and 1 Ti; Cl to 1 Al (×2)", 0.01]], "structure_Å": "Al1 0.00 0.00 1.45; Cl2 -1.52 -1.55 2.42; Cl3 -1.15 1.72 2.47; I4 2.10 -0.58 2.99; Ti(s) 0.09 0.10 -1.22; Al(s) 2.18 1.52 -0.02; Al(s) -1.96 1.56 0.12; Al(s) -2.03 -1.33 0.11; Al(s) 2.23 -1.28 0.10"}, "doubts": ["Some of these results are doubtful; see the notes after them."], "notes_on_the_results": {"doubts": ["In DFT 1 of its 5 starts didn't stay whole, and the lowest of those became AlCl2* + I*, so this minimum may be a high and short-lived one, whose energy is no guide to how strongly the face binds it."]}, "run_times": ["a search for a fragment's poses with the learned potential PET-MAD (88 atoms): 650 s on 16 vCPUs (Intel Xeon).", "relaxations with a learned potential, and not DFT (88 atoms): 16 s on one shared H100.", "rev-vdW-DF2 relaxation of a slab, 6 runs (84 to 88 atoms): 24 to 208 s each on 16 vCPUs (AMD EPYC, Intel Xeon).", "rev-vdW-DF2 single point on a slab, with a search for lower electronic states, 3 runs (84 to 88 atoms): 22 to 260 s each on 16 vCPUs (AMD EPYC).", "r²SCAN+rVV10 single point on a slab, with a search for lower electronic states, 2 runs (84 to 88 atoms): 85 to 148 s each on 16 vCPUs (AMD EPYC).", "optB88-vdW single point on a slab, with a search for lower electronic states, 2 runs (84 to 88 atoms): 35 to 46 s each on 16 vCPUs (AMD EPYC).", "RPBE single point on a slab, with a search for lower electronic states, 2 runs (84 to 88 atoms): 26 to 112 s each on 16 vCPUs (AMD EPYC, Intel Xeon).", "rev-vdW-DF2 force constants of an adsorbate by finite differences in the DFT code (88 atoms): 361 s on 16 vCPUs (AMD EPYC)."]}